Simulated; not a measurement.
{"formula": "SrAl2SiO3N2", "space_group": "P2_12_12_1", "property": "lattice thermal conductivity", "of": {"temperature_K": 300}, "method": {"name": "the phonons' Boltzmann equation with three-phonon, four-phonon and isotope scattering, and wave-like tunnelling between branches, on forces from r²SCAN", "program": "The DFT code, phono3py 4.13 and FourPhonon 1.3, with our own scripts for the force constants", "known_error": "In our test of r²SCAN near 300 K on 44 crystals that are bonded in three dimensions, it lay typically 13% above single crystals' measured values and 50% above polycrystals', and one in ten was off by a factor of 2."}, "notes": ["The crystal is taken as perfectly ordered, and any mixing of its elements on one kind of site, as in a solid solution, would usually lower the conductivity, and greatly if their masses differ widely.", "The conductivity is a mean over directions, for the perfect lattice as it is at 0 K, whether or not that survives to this temperature.", "The force constants were fitted to the forces in 70 randomly displaced supercells, with Born charges found by perturbation theory with r²SCAN.", "The strongest bonds set the cubic forces' share, which says little of a loosely held atom.", "The carriers' medians are weighted by the heat that each mode carries, and that of the free path needn't be the product of the other two. These medians follow whichever modes still carry the heat, so more scattering can raise them.", "Branches are counted from the lowest at each wavevector.", "The phonons' mesh has 135 wavevectors, and a listed mode's share of the heat is that of all its equivalent wavevectors together. The modes nearest Γ also stand for the longer waves that the mesh misses, so their shares, and those of the lowest frequencies, depend on the mesh.", "Tunnelling between branches is in the conductivity, and is left out of the shares of the heat and of the medians.", "The grains' walls are taken to scatter every phonon. The values by axis within one grain have the bulk crystal's tunnelling.", "Wavevectors q are in the reciprocal axes of the conventional cell.", "The remaining notes are on the crystal's structure and ground state.", "The gap in r²SCAN is typically 20 to 30% too narrow, by our tests."], "structure": {"cell": {"a": 4.934, "b": 8.066, "c": 11.311}, "sites": [["Sr", "4a", 0.0155, 0.0429, 0.164], ["Al", "4a", 0.0032, 0.1632, 0.8382], ["Al", "4a", 0.0143, 0.4715, 0.0427], ["Si", "4a", 0.0031, 0.2979, 0.5747], ["O", "4a", 0.0452, 0.3466, 0.9169], ["O", "4a", 0.1276, 0.2084, 0.6955], ["O", "4a", 0.1517, 0.3689, 0.1679], ["N", "4a", 0.169, 0.9804, 0.9044], ["N", "4a", 0.21, 0.6565, 0.9922]], "relaxed_in": "r²SCAN", "starting_structure": "a calculated one from the Materials Project"}, "values": {"conductivity_W_per_m_K": 2.8, "conductivity_by_axis_W_per_m_K": {"a": 3.0, "b": 3.1, "c": 2.2}, "isotopically_pure_conductivity_W_per_m_K": 2.8, "conductivity_in_100_nm_grains_W_per_m_K": 2.4, "conductivity_by_axis_within_one_100_nm_grain_W_per_m_K": {"a": 2.6, "b": 2.6, "c": 1.9}, "frequency_below_which_heat_is_carried_in_100_nm_grains_cm-1": {"50%": 120, "90%": 519}, "percent_of_heat_by_the_lowest_three_branches_in_100_nm_grains": 43, "lattice_thermal_diffusivity_mm2_per_s": 1.3, "isochoric_heat_capacity_MJ_per_m3_K": 2.16, "heat_carriers": {"median_free_path_nm": 7.0, "median_speed_km_per_s": 2.7, "median_lifetime_ps": 3.4, "percent_of_heat_capacity_that_carries_half_the_heat": 1.0}, "frequency_below_which_heat_is_carried_cm-1": {"50%": 72, "90%": 491}, "percent_of_heat_by_frequency_cm-1": {"0 to 100": 57, "100 to 200": 11, "200 to 300": 8, "300 to 400": 9, "400 to 500": 7, "500 to 600": 6, "over 600": 4}, "percent_of_heat_by_branch": {"1": 18, "2": 22, "3": 13, "4": 1, "5": 1, "6": 0, "7 to 108": 44}, "modes_that_carry_the_most_heat": [{"branch": 3, "at": "q = (1/9, 0, 0)", "equivalent_wavevectors": 2, "frequency_cm-1": 57, "speed_km_per_s": 6.9, "lifetime_ps": 12, "percent_of_heat": 5.3}, {"branch": 2, "at": "q = (0, 0, 1/3)", "equivalent_wavevectors": 2, "frequency_cm-1": 41, "speed_km_per_s": 3.9, "lifetime_ps": 22, "percent_of_heat": 5.0}, {"branch": 3, "at": "q = (0, 1/5, 0)", "equivalent_wavevectors": 2, "frequency_cm-1": 65, "speed_km_per_s": 6.5, "lifetime_ps": 9.9, "percent_of_heat": 4.6}, {"branch": 2, "at": "q = (0, 1/5, 0)", "equivalent_wavevectors": 2, "frequency_cm-1": 39, "speed_km_per_s": 4.6, "lifetime_ps": 17, "percent_of_heat": 4.2}, {"branch": 2, "at": "q = (1/9, 1/5, 0)", "equivalent_wavevectors": 4, "frequency_cm-1": 47, "speed_km_per_s": 3.6, "lifetime_ps": 13, "percent_of_heat": 3.2}, {"branch": 2, "at": "q = (1/9, 0, 1/3)", "equivalent_wavevectors": 4, "frequency_cm-1": 50, "speed_km_per_s": 3.3, "lifetime_ps": 11, "percent_of_heat": 2.7}, {"branch": 1, "at": "q = (1/9, 0, 0)", "equivalent_wavevectors": 2, "frequency_cm-1": 30, "speed_km_per_s": 3.8, "lifetime_ps": 19, "percent_of_heat": 2.6}, {"branch": 1, "at": "q = (0, 1/5, 0)", "equivalent_wavevectors": 2, "frequency_cm-1": 33, "speed_km_per_s": 3.6, "lifetime_ps": 18, "percent_of_heat": 2.6}], "heat_capacity_weighted_anharmonic_linewidth_percent_of_frequency": 1.8, "cubic_forces_at_classical_thermal_displacements_percent_of_harmonic": 13, "four_phonon_percent_of_heat_carrying_phonons_scattering": 12, "tunnelling_percent_of_conductivity": 24}, "ground_state": {"method": "r²SCAN", "program": "dft", "energy_above_hull_meV_per_atom": 3, "magnetic_order": "none"}, "notes_on_the_results": {"notes": ["The conductivity would be 11% higher without four-phonon scattering, and unchanged in the relaxation-time approximation.", "Our own correction for the longest sound waves, which phono3py's mesh samples poorly, gives 13% of the conductivity.", "Tunnelling isn't calculated again for the mean values without four-phonon scattering, with one isotope of each element and in grains, but is held at 0.67 W/(m K).", "By the fitted force constants, the lowest optical mode at Γ is 78 cm⁻¹, with 66% of its kinetic energy on Sr, 13% on N and 10% on Al; and the lowest mode of the waves that double the cell, at q = (0, 0, 1/2), is 54 cm⁻¹, moving the atoms mostly along a, with 47% of its kinetic energy on Sr, 17% on O, 16% on Al and 11% on N.", "A separate calculation of its harmonic spectrum, by frozen waves, found no imaginary mode at its own wavevectors."]}, "run_times": {"this_property": ["Drawing of randomly displaced supercells: 4 s on 4 vCPUs (AMD EPYC).", "r²SCAN single point, 74 runs: from 8 s (108 atoms, 2 k-points) to 84 s (180 atoms, 6 k-points) on 16 vCPUs (AMD EPYC), summing to 26 min.", "r²SCAN DFPT permittivity and Born charges with their ground state (36 atoms, 24 k-points, further k-points of its own for the field's response): 30 s on 16 vCPUs (AMD EPYC).", "phono3py and FourPhonon, phonon Boltzmann transport with three-phonon scattering and randomly sampled four-phonon processes, after a fit of force constants to given forces (36 atoms, 135 three-phonon q-points): 11 min on 16 vCPUs (AMD EPYC).", "Together these used 9.9 vCPU-hours."]}}